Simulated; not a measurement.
{"formula": "BaErF5", "space_group": "C2/c", "property": "band gap", "method": {"name": "HSE06, without phonons or spin–orbit coupling", "program": "our DFT code"}, "notes": ["Real 4f levels can lie within the gap, and absorb light below it.", "The remaining notes are on the crystal's structure and ground state.", "Er is calculated as trivalent, with its 4f electrons held in the core, so their moment and levels are left out. Its PAW file is pslibrary's, regenerated with an added f projector that was set by agreement with VASP."], "structure": {"cell": {"a": 4.399, "b": 16.045, "c": 5.815, "beta": 92.62}, "sites": [["Ba", "4e", 0, 0.1717, 0.25], ["Er", "4e", 0, 0.4267, 0.25], ["F", "4e", 0, 0.8835, 0.25], ["F", "8f", 0.0116, 0.3175, 0.0131], ["F", "8f", 0.226, 0.4665, 0.5915]], "relaxed_in": "r²SCAN", "starting_structure": "a calculated one from the Alexandria database"}, "values": {"band_gap_eV": 9.63, "gap_type": "direct", "valence_top_at": "Γ", "conduction_bottom_at": "Γ", "least_direct_gap_eV": 9.63}, "ground_state": {"method": "r²SCAN", "program": "our DFT code", "energy_above_hull_meV_per_atom": 6, "band_gap_eV": 8.25, "magnetic_order_without_4f_moments": "none"}, "notes_on_the_results": {"on_the_method": {"known_error": "In our tests on 19 halides to which it gave over 6 eV, HSE06 was 2 eV narrower than the measured gap on average."}}, "run_times": {"this_property": ["Our DFT code, HSE06 single point with band energies (14 atoms, 36 k-points, bands at 7 k-points): 1.7 min on 16 vCPUs (Intel Xeon)."]}}